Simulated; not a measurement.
{"formula": "Cu2SiSeS2", "space_group": "Imm2", "property": "point defect", "of": {"defect": "P on Si's site"}, "method": {"name": "r²SCAN supercell at one k-point, searched from several starting structures in PBEsol, corrected for its size, and set against HSE06's band edges", "program": "VASP 6.6.1, with our DFT code for the band edges and the permittivity, and pydefect 0.10.1 for the correction", "known_error": "Twenty donors' levels were 0.15 eV from measured ones on average, but the seven deeper than 0.1 eV were 0.4 off and the worst 1.4; formation energies were 0.5 eV off for Schottky and Frenkel pairs, nearly all in halides, and a like calculation of neutral oxygen vacancies was 0.8 eV off."}, "notes": ["Charges from +1 to −3 were calculated, in a supercell of 54 atoms whose images lie 11.1 Å apart. There, at one mean-value k-point, away from Γ, VASP relaxed 18 defect structures with PBEsol, and then, with r²SCAN, the best at each charge that the defect held. A relaxation stops, often at its first step in the second functional, once it is predicted to gain under 4 meV more in the first or 8 meV in the second, and that gain is counted. One that runs out of steps may have up to 50 meV left. The size correction (after Kumagai and Oba) uses a static permittivity of 9.8 to 12.5 by axis.", "The remaining notes are on the crystal's structure and ground state.", "r²SCAN puts Cu's and Ag's filled d levels too high, so such a compound's gap is typically 0.6 to 1.1 eV too narrow, and can close."], "caution": "Some of these results are doubtful; see the notes after them.", "structure": {"cell": {"a": 3.745, "b": 11.056, "c": 5.371}, "sites": [["Cu", "4d", 0, 0.3252, 0], ["Si", "2a", 0, 0, 0.0602], ["Se", "2b", 0, 0.5, 0.2856], ["S", "4d", 0, 0.1631, 0.2632]], "relaxed_in": "r²SCAN", "starting_structure": "a calculated one, made by putting other elements into a structure from the Materials Project or the Crystallography Open Database and relaxing it with the learned potential PET-OMat"}, "values": {"host_band_gap_eV": 1.26, "stable_charges": [1, 0, -1], "transition_levels": [{"charges": "+1/0", "above_valence_band_eV": 0.5, "below_conduction_band_eV": 0.77}, {"charges": "0/-1", "above_valence_band_eV": 0.88, "below_conduction_band_eV": 0.39}], "formation_energy_with_fermi_level_at_valence_band_top_eV": {"+1": 1.45, "0": 1.94, "-1": 2.82, "-2": 4.57, "-3": 5.91}, "formation_energy_with_fermi_level_in_mid_gap_eV": 1.94, "growth_for_these_energies": {"favours_the_defect": "most", "chemical_potentials_from_elements_at_0_K_eV": {"P": -0.33, "Si": -0.33}, "in_equilibrium_with": ["solid Cu₅Si₂S₇ (structure by analogy)", "solid Cu₃SiSe₄ from OQMD", "solid SiSe₂ (structure by analogy)", "solid Cu₂P from Alexandria"]}, "unpaired_electrons": {"+1": 0, "0": 1, "-1": 0}, "capture_of_a_carrier": {"charge_before": 1, "captures": "electron", "zero_phonon_line_eV": 0.77, "relaxation_energy_eV": 0.31, "mean_phonon_energy_meV": 30, "huang_rhys_factor": 10.3, "classical_barrier_to_nonradiative_capture_eV": 0.17, "emission_peak_if_radiative_eV": 0.46, "emission_width_at_300_K_eV": 0.31}}, "ground_state": {"method": "r²SCAN", "program": "our DFT code", "energy_above_hull_meV_per_atom": 5, "magnetic_order": "none"}, "notes_on_the_results": {"notes": ["Aligned by the mean electrostatic potential, HSE06's valence-band top lies 0.69 eV below r²SCAN's, and its conduction-band bottom 0.07 eV above r²SCAN's, whose gap is 0.50 eV with the supercell's settings. Unless it is said below, a deep level stays put while those edges move, so its depth changes by that edge's shift.", "At a charge of +1, it has 2 S at 2.07 Å and 2 Se at 2.39 to 2.45 Å, where Si had 2 S at 2.11 Å and 2 Se at 2.38 Å. At a charge of 0, with one unpaired electron and 56% of the atoms' spin on two Se and one P, it has 2 S at 2.09 Å and 1 Se at 2.44 Å, where Si had 2 S at 2.11 Å and 2 Se at 2.38 Å (of which 1 Se is now 2.70 Å away). At a charge of −1, it has 2 S at 2.10 to 2.14 Å and 1 Se at 2.48 Å, where Si had 2 S at 2.11 Å and 2 Se at 2.38 Å (of which 1 Se is now 3.71 Å away), and lies 1.3 Å off the site.", "At a charge of −3 it or the atoms near it can rearrange, but the best such structure that was found misses being stable by 0.56 eV where it comes nearest: it has 2 S at 2.13 Å, 1 Si at 2.29 Å and 1 Se at 2.74 Å, where Si had 2 S at 2.11 Å and 2 Se at 2.38 Å (of which 2 Se are now 3.35 to 3.97 Å away), and lies 1.7 Å off the site, and one Si atom has moved 1.1 Å towards the defect's site.", "These energies put the crystal 5 meV per atom above its competing phases of other formulas, which is within the functional's error, so it is taken as level with them, which narrows the chemical potentials' range or fixes them.", "At a charge of +1 the defect can capture an electron from the conduction-band bottom, which frees 0.77 eV. The atoms then move, by 2.9 amu^½ Å in mass-weighted distance, and give 0.31 eV to phonons, so the emission peaks at 0.46 eV. Of that relaxation, 0.04 eV is the correction for the cell's size, mostly for the ions' polarisation beyond it. The motion and its forces are only those within the cell. By the forces that set off that motion, the phonons' mean energy is 30 meV, and so the Huang–Rhys factor is 10. That makes the band 0.22 eV wide at half its height in the cold, and 0.31 eV at 300 K. The two states' parabolas cross 0.17 eV up, which is the classical barrier to capture without light. Any error in HSE06's gap passes into these energies. Stiff modes rule the phonons' mean energy, so the Huang–Rhys factor is a lower bound. In our tests in GaN, this method's emission peaks were 0.15 to 0.9 eV too low.", "Not every starting structure settled in the search for a distortion that traps an electron at a charge of +1, so a lower state at a charge of 0 may have been missed.", "These further numbers aren't settled. At a charge of 0 the search for a trapped electron found one that is bound by 0.82 eV, but its level reached the gap's other edge, where this method can't follow it. The distortion that traps the electron costs 0.11 eV, so that its light would peak at 0.34 eV.", "The level (+1/0) lies inside r²SCAN's own valence band, and would leave the gap if it moved with that edge to HSE06's. The depth of the level (0/−1) is nearly all the valence-band top's move to HSE06's and the size correction, so it may in truth be shallow. Only the nearest neighbours are listed, so longer bonds may be left out.", "Another form of this crystal is 5 meV per atom lower, so this one may be unstable to a distortion that this supercell can't hold."]}, "run_times": {"this_property": ["Our DFT code, r²SCAN single point (6 atoms, 72 k-points): 6 s on 4 vCPUs (Intel Xeon 6975P-C).", "Our DFT code, HSE06 single point with band energies (6 atoms, 135 k-points, bands at 1 k-point): 36 s on 16 vCPUs (AMD EPYC).", "Our DFT code, r²SCAN single point with band energies (6 atoms, 243 k-points, bands at 4 k-points): 10 s on 4 vCPUs (AMD EPYC).", "Our DFT code, r²SCAN DFPT Γ-point phonons, permittivity and Born charges with their ground state (6 atoms, 320 k-points, further k-points of its own for the field's response): 2.4 min on 4 vCPUs (Intel Xeon 6975P-C).", "pydefect, finite-size charge corrections, 28 runs: 2 to 3 s each on 4 vCPUs, summing to 67 s.", "Its runs, timed or not, include those on the perfect crystal, and any on an element, but not those behind its hull of competing phases."]}}